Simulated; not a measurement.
{"formula": "Ba2SrTeO6", "space_group": "R-3", "property": "point defect", "of": {"defect": "N on O's site"}, "method": {"name": "HSE06 supercell at one k-point, with the atoms held where r²SCAN left them after a search in PBEsol, and corrected for its size", "program": "VASP 6.6.1, with our DFT code for the band gap and the permittivities, and pydefect 0.10.1 for the correction", "known_error": "Only two deep acceptors' levels were checked, which were 0.06 and 0.13 eV deeper than measured."}, "notes": ["Charges from +3 to −1 were calculated, in a supercell of 60 atoms whose images lie 10.4 Å apart. There, at one mean-value k-point, away from Γ, VASP relaxed 17 defect structures with PBEsol, and then, with r²SCAN, the best at each charge that the defect held. A relaxation stops, often at its first step in the second functional, once it is predicted to gain under 4 meV more in the first or 8 meV in the second, and that gain is counted. One that runs out of steps may have up to 50 meV left. The size correction (after Kumagai and Oba) uses a static permittivity of 15.0 to 19.5 by axis.", "Only the nearest neighbours are listed, so longer bonds may be left out.", "The remaining notes are on the crystal's structure and ground state.", "The gap in r²SCAN is typically 20 to 30% too narrow, by our tests."], "caution": "Some of these results are doubtful; see the notes after them.", "values": {"host_band_gap_eV": 5.28, "stable_charges": [2, 0, -1], "transition_levels": [{"charges": "+2/0", "above_valence_band_eV": 1.53, "below_conduction_band_eV": 3.75}, {"charges": "0/-1", "above_valence_band_eV": 2.4, "below_conduction_band_eV": 2.88}]}, "structure": {"cell": {"a": 6.113, "c": 14.745}, "sites": [["Ba", "6c", 0, 0, 0.2516], ["Sr", "3a", 0, 0, 0], ["Te", "3b", 0, 0, 0.5], ["O", "18f", 0.0399, 0.4721, 0.2422]], "relaxed_in": "r²SCAN", "starting_structure": "a calculated one from the Materials Project"}, "ground_state": {"method": "r²SCAN", "program": "our DFT code", "energy_above_hull_meV_per_atom": 0, "magnetic_order": "none"}, "notes_on_the_results": {"notes": ["VASP then ran HSE06 on five of the defect's structures and on the perfect cell, with the atoms held. Those are the states that were stable in r²SCAN or might become so, and the hybrid hasn't tested any other charge. The valence-band top is the perfect cell's highest level, moved by r²SCAN's step from its k-point to the true top, and the gap of 5.3 eV is HSE06's by our DFT code. These values leave out spin–orbit coupling, which hardly changes the ground state's gap.", "As the Fermi level rises through the gap, the defect's charge goes from +2 to 0, then −1. (+2/0) lies 1.53 eV above the valence-band top and 3.75 eV below the conduction-band bottom. It takes more than one electron at once (negative U), and there the charge +1 lies 0.12 eV higher. (0/−1) lies 2.40 eV above the valence-band top and 2.88 eV below the conduction-band bottom.", "Counting from the valence-band top, the study from r²SCAN's energies, in the same gap, has (+3/+2) at 0.17 eV; (+2/+1) at 1.31 eV; (+1/0) at 1.47 eV; (0/−1) at 2.45 eV.", "At a charge of −1, it has 1 Te at 1.92 Å, 1 Sr at 2.38 Å and 1 Ba at 2.83 Å, where O had 1 Te at 1.93 Å, 1 Sr at 2.41 Å and 1 Ba at 2.78 Å. At a charge of 0, with one unpaired electron and 79% of the atoms' spin on one N, it has 1 Te at 1.99 Å, 1 Sr at 2.47 Å and 1 Ba at 2.86 Å, where O had 1 Te at 1.93 Å, 1 Sr at 2.41 Å and 1 Ba at 2.78 Å. At a charge of +2, with one unpaired electron and 91% of the atoms' spin on one N and one O, it has 1 O at 1.34 Å and 1 Te at 2.04 Å, where O had 1 Te at 1.93 Å, 1 Sr at 2.41 Å and 1 Ba at 2.78 Å (of which 1 Ba is now 3.77 Å away and 1 Sr is now 2.77 Å away), and lies 1.0 Å off the site, and one O atom has moved 0.9 Å off its site.", "HSE06 often makes so wide a gap too narrow, by a few tenths of an eV or, in the widest, by over 2 eV, so levels may lie further from one edge or both than is given, and one just inside the true gap may be missed."]}, "run_times": {"this_property": ["Our DFT code, r²SCAN single point (10 atoms, 4×4×4 k-mesh): 6 s on 4 vCPUs (AMD EPYC).", "Our DFT code, HSE06 single point with band energies (10 atoms, 3×3×3 k-mesh, bands at 4 k-points): 30 s on 16 vCPUs (AMD EPYC).", "Our DFT code, r²SCAN single point with band energies (10 atoms, 5×5×5 k-mesh, bands at 4 k-points): 7 s on 4 vCPUs (AMD EPYC).", "Our DFT code, r²SCAN DFPT Γ-point phonons, permittivity and Born charges with their ground state (10 atoms, 4×4×4 k-mesh, further k-points of its own for the field's response): 24 s on 16 vCPUs (AMD EPYC).", "pydefect, finite-size charge corrections, 23 runs: 2 to 3 s each on 4 vCPUs, summing to 58 s.", "Its runs, timed or not, include those on the perfect crystal, and the semilocal search for the defect's structures."]}}